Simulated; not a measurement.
{"formula": "Ba3In3Ga", "space_group": "C2/m", "property": "plasma frequency and Fermi velocity", "method": {"name": "r²SCAN", "program": "The DFT code and BoltzTraP2 26.3.1", "known_error": "In our tests on 28 metals, its plasma frequencies missed the measured ones by 13% in the median and were mostly too high, most of all in the magnets Fe and FeSn, at 1.7 and 2.6 times the measured."}, "notes": ["BoltzTraP2 interpolated the bands from 314 irreducible k-points. The sums over the Fermi surface are at 300 K, without spin–orbit coupling. The plasma frequency is Drude's, unscreened. All electrons are taken to have one mean free path λ, which isn't calculated. Correlations that make electrons heavier are left out."], "structure": {"cell": {"a": 13.333, "b": 4.676, "c": 17.262, "beta": 108.93}, "sites": [["Ba", "4i", 0.0182, 0, 0.3942], ["Ba", "4i", 0.1115, 0, 0.9203], ["Ba", "4i", 0.2421, 0, 0.2394], ["In", "4i", 0.3188, 0, 0.4596], ["In", "4i", 0.3992, 0, 0.9211], ["In", "4i", 0.4675, 0, 0.7629], ["Ga", "4i", 0.2866, 0, 0.6157]], "relaxed_in": "r²SCAN", "starting_structure": "a calculated one from the Alexandria database"}, "values": {"plasma_frequency_eV": 2.43, "rms_fermi_velocity_1e5_m_per_s": 4.11, "resistivity_times_mean_free_path_1e-16_ohm_m2": 35.6, "lowest_plasma_frequency_eV": 1.02, "highest_plasma_frequency_eV": 3.74, "resistivity_times_mean_free_path_along_best_axis_1e-16_ohm_m2": 15.5, "resistivity_times_mean_free_path_along_worst_axis_1e-16_ohm_m2": 167}, "ground_state": {"method": "r²SCAN", "program": "dft", "energy_above_hull_meV_per_atom": 35, "magnetic_order": "none"}, "notes_on_the_results": {"notes": ["The plasma frequency is 3.74 eV along b, 1.63 at 3° from a and 1.02 at 3° from the normal to the ab plane, with a root mean square of 2.43. On their own k-mesh, these sums have 0.48 states per eV and atom at the Fermi level.", "The resistivity times λ is 15.5 × 10⁻¹⁶ Ω m² along b, 72.5 along a and 167 normal to the ab plane, with a harmonic mean of 35.6."]}, "run_times": {"this_property": ["r²SCAN single point with band energies, 5 runs (14 atoms, 108 k-points): from 16 s (bands at 43 k-points) to 46 s (bands at 320 k-points) on 16 vCPUs (AMD EPYC), summing to 2.9 min.", "BoltzTraP2, band interpolation and Boltzmann transport, 3 runs (14 atoms, 8 bands): from 3 s (43 irreducible k-points) to 4 s (314 irreducible k-points) on 4 vCPUs (AMD EPYC), summing to 10 s.", "Together these used 46 vCPU-minutes."]}}